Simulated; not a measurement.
{"formula": "BaYCu2O5", "space_group": "P4/mmm", "property": "magnetic ordering temperature, exchange couplings and magnons", "method": {"name": "r²SCAN linear response, with a classical Monte Carlo", "program": "The DFT code and UppASD 6.0.2"}, "notes": ["These values belong to the calculated collinear order, which may well not be the real one, and another order would have others.", "The spins are turned slightly, with all the electrons free to relax, and the energy is mapped on E = −Σ J e·e over pairs of unit vectors, so a positive J favours parallel spins.", "The Curie–Weiss temperature is much rougher than an ordering temperature, and can have the wrong sign where couplings compete.", "A coupling's neighbours are the number of such pairs that an atom of its first site has, on average.", "An element's sites are numbered as they come in the structure.", "The remaining notes are on the crystal's structure and ground state.", "Without a U, r²SCAN can turn an insulating oxide or halide with moments into a metal.", "r²SCAN can give a metal moments that are too large, or that the real one lacks, and can choose the wrong order."], "caution": "Some of these results are doubtful; see the notes after them.", "structure": {"cell": {"a": 3.86, "c": 7.473}, "sites": [["Ba", "1a", 0, 0, 0], ["Y", "1b", 0, 0, 0.5], ["Cu", "2h", 0.5, 0.5, 0.2682], ["O", "1c", 0.5, 0.5, 0], ["O", "4i", 0, 0.5, 0.3111]], "relaxed_in": "r²SCAN", "starting_structure": "a calculated one from the Alexandria database"}, "values": {"neel_temperature_K": 214, "mean_field_temperature_K": 413, "curie_weiss_temperature_K": -168, "model_keeps_the_order": true, "magnon_bandwidth_meV": 381, "fastest_magnon_speed_km_per_s": 55, "slowest_magnon_speed_km_per_s": 37, "mean_spins_with_what_they_induce_μB": {"Cu": 1.09}, "chief_couplings": [{"pair": "Cu–Cu", "distance_Å": 3.46, "neighbours": 1, "spins": "opposed", "J_meV": -2.0}, {"pair": "Cu–Cu", "distance_Å": 3.86, "neighbours": 4, "spins": "opposed", "J_meV": -17.3}, {"pair": "Cu–Cu", "distance_Å": 4.01, "neighbours": 1, "spins": "parallel", "J_meV": 46.7}, {"pair": "Cu–Cu", "distance_Å": 5.46, "neighbours": 4, "spins": "parallel", "J_meV": 3.2}, {"pair": "Cu–Cu", "distance_Å": 5.56, "neighbours": 4, "spins": "opposed", "J_meV": 2.0}, {"pair": "Cu–Cu", "distance_Å": 7.72, "neighbours": 4, "spins": "parallel", "J_meV": -9.5}, {"pair": "Cu–Cu", "distance_Å": 10.92, "neighbours": 4, "spins": "parallel", "J_meV": 3.1}]}, "ground_state": {"method": "r²SCAN", "program": "dft", "energy_above_hull_meV_per_atom": 23, "magnetic_order": "antiferromagnetic"}, "notes_on_the_results": {"notes": ["In this calculation it is an insulator, with a gap of 0.21 eV. That is judged on a k-mesh, between whose points so narrow a gap may close. The moment on O1 (0.27 μB) counts as induced, and not as a spin. Induced moments are by Hirshfeld's partitioning.", "All of one atom's couplings add up to: Cu +107 meV. In such a sum each counts as positive where it favours this order. The model fades them out between 7 and 14 Å, and each sum is of the faded ones, though the chief couplings are given whole. In the model, parallel spins lie 75 meV per spin above this order, with the structure held.", "In the model this order is stable against every small turn, so no spiral, canting or other order lies lower.", "Couplings that oppose this order cancel 33% of those that favour it. The Monte Carlo's figure is sensitive to errors in that share.", "The magnons are from linear spin-wave theory without anisotropy. The highest magnons lie above this calculation's gap of about 0.21 eV, though the theory assumes that they lie far below the electrons' own excitations. So their bandwidth may be far too high.", "The response is on a k-mesh of 147 points, with a smearing of 0.05 eV.", "Moments this small change their size as they turn, which the model leaves out, so the temperatures may be wrong by a factor of two or more.", "The remaining notes are on the crystal's structure and ground state.", "The Cu ions lie on a symmetry axis and, by a rough count from the net moment, may have their d level partly filled, and no run started from a Jahn–Teller distortion that alternates from ion to ion. So r²SCAN could have missed a gap that needs such a distortion, or an order of the orbitals or charges."]}, "run_times": {"this_property": ["r²SCAN single point (18 atoms, 75 k-points, spin-polarised, light settings): 14 s on 4 vCPUs (AMD EPYC).", "r²SCAN single point with exchange couplings (18 atoms, 147 k-points, spin-polarised): 4.6 min on 16 vCPUs (Intel Xeon).", "UppASD, classical Heisenberg Monte Carlo temperature scan with the model's ground state and spin waves (4 spins and 420 couplings per cell, supercells of some thousands of spins): 2.0 min on 2 vCPUs (AMD EPYC).", "Together these used 79 vCPU-minutes."]}}